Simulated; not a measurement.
{"formula": "RbSr2CdF8", "space_group": "Pmmm", "property": "relaxed structure and formation energy", "method": {"name": "r²SCAN", "program": "dft", "known_error": "On oxides and halides in our tests, it missed measured formation enthalpies by 0.07 eV per atom and volumes by 1% on average. Its competing phases and elements may have used any of our builds. Put on one zero, their energies agreed within 0.13 meV per atom in nine of ten, but about one magnetic run in fifty ended in another state."}, "notes": ["The hull is built from a list of measured and predicted phases of these elements, in the same method. Most of those were relaxed by a learned potential and then loosely by DFT, which in a few left the potential's cell as it was.", "A label such as F1 counts that element's sites, in the structure's order.", "The formation energy is relative to bcc Rb, fcc Sr (ferromagnetic in r²SCAN, unlike the real metal; the moments lower that metal by about 8 meV per Sr atom), hcp Cd and F₂ molecules.", "Our list of phases has no other structure of this formula, so none was compared.", "Its gap is called direct or indirect in the zone of the magnetic cell, which is twice as large as the crystal's primitive cell and folds its bands.", "Where the moments lie on non-metals, the gap in r²SCAN can be far narrower than a hybrid functional's.", "r²SCAN can choose the wrong magnetic order, or give one to a crystal that really has none."], "caution": "Some of these results are doubtful; see the notes after them.", "structure": {"cell": {"a": 3.991, "b": 5.746, "c": 8.657}, "sites": [["Rb", "1a", 0, 0, 0], ["Sr", "2t", 0.5, 0.5, 0.2813], ["Cd", "1c", 0, 0, 0.5], ["F", "2o", 0.5, 0.3328, 0], ["F", "2p", 0.5, 0.233, 0.5], ["F", "4u", 0, 0.2473, 0.28]], "relaxed_in": "r²SCAN", "before_relaxation": {"source": "a calculated one from the Alexandria database", "space_group": "P2/m", "cell": {"a": 4.174, "b": 8.528, "c": 5.808, "beta": 91.92}, "sites": [["Rb", "1a", 0, 0, 0], ["Sr", "2l", 0.5, 0.2702, 0.5], ["Cd", "1b", 0, 0.5, 0], ["F", "2m", 0.4856, 0, 0.6941], ["F", "2n", 0.4817, 0.5, 0.234], ["F", "4o", 0.012, 0.2872, 0.7471]]}}, "values": {"formation_energy_eV_per_atom": -3.187, "energy_above_hull_meV_per_atom": 70, "cohesive_energy_eV_per_atom": 4.22, "band_gap_eV": 0.58, "gap_is_direct": false, "least_direct_gap_eV": 0.65, "density_g_per_cm3": 4.39, "volume_Å3_per_atom": 16.55, "magnetic_order": "antiferromagnetic", "kind_of_order_is_decided_in_this_method": false, "net_moment_μB_per_formula_unit": 0.0, "dimensions_of_bonding": 3, "is_polar": false, "nearest_neighbours_Å": {"F–F": 1.92, "Cd–F": 2.38, "Sr–F": 2.44, "Rb–F": 2.76}, "neighbours": {"Rb": "8 F (4 at 2.76 and 4 at 2.81 Å) [distorted RbF₈ cube]", "Sr": "8 F (2 at 2.44, 4 at 2.47 and 2 at 2.62 Å) [distorted SrF₈ cube]", "Cd": "8 F (4 at 2.38 and 4 at 2.40 Å) [CdF₈ cube]", "F1": "1 F at 1.92 Å, 2 Sr at 2.62 Å and 2 Rb at 2.76 Å", "F2": "2 Cd at 2.40 Å and 2 Sr at 2.44 Å", "F3": "1 Cd at 2.38 Å, 2 Sr at 2.47 Å and 1 Rb at 2.81 Å"}, "shortest_distances_of_other_pairs_Å": {"Sr–Sr": 3.79, "Sr–Cd": 3.98, "Rb–Rb": 3.99, "Cd–Cd": 3.99}, "lowest_mixture_of_other_formulas": [{"formula": "SrF2", "space_group": "Fm-3m", "share_of_atoms": 0.5, "formation_energy_eV_per_atom": -4.24, "structure_is_from": "the Materials Project"}, {"formula": "RbCdF3", "space_group": "Pm-3m", "share_of_atoms": 0.208, "formation_energy_eV_per_atom": -2.712, "structure_is_from": "the Materials Project"}, {"formula": "RbF3", "space_group": "R-3m", "share_of_atoms": 0.167, "formation_energy_eV_per_atom": -1.562, "structure_is_from": "our own calculations"}, {"formula": "CdF2", "space_group": "Fm-3m", "share_of_atoms": 0.125, "formation_energy_eV_per_atom": -2.495, "structure_is_from": "the Materials Project"}], "energy_above_that_mixture_meV_per_atom": 70}, "notes_on_the_results": {"notes": ["DFT reaches this structure both by itself and after a learned potential has taken the relaxation's first steps. No distortion of lower symmetry was looked for, except any that an order of spins or orbitals brings, so the crystal may be unstable against one.", "The lowest orders that were compared lie within 1 meV per magnetic atom of each other, so in this method the crystal would order only below about 10 K, if at all, unless other pairs of spins couple more strongly.", "The crystal's relaxation began in space group P2/m with 12 atoms in the primitive cell, and ended within 0.03 Å of the higher symmetry of space group Pmmm.", "Through its 8 F, Sr shares edges with 4 Sr and 4 Cd. Through its 8 F, Cd shares edges with 8 Sr and 2 Cd. That count leaves out Rb.", "The magnetic order is undecided, since the lowest states are too close to rank with confidence.", "The gap depends on the order: in r²SCAN and on the same k-points, another state, with a net moment of 1.0 μB per formula unit, has a gap that is 0.18 eV narrower."]}, "run_times": {"relaxation_and_ground_state": ["The learned potential PET-MAD, first guess at the structure, which DFT may not use (12 atoms): 12 s on 4 vCPUs (AMD EPYC).", "r²SCAN single point, 9 runs (12 atoms): from 10 s (60 k-points, light settings) to 27 s (90 k-points, spin-polarised, light settings) on 4 vCPUs (Intel Xeon), summing to 3.4 min.", "r²SCAN single point, 16 runs (spin-polarised): from 8 s (12 atoms, 256 k-points) to 25 s (24 atoms, 36 k-points, light settings) on 16 vCPUs, summing to 4.0 min.", "r²SCAN relaxation, 10 runs: from 7 s (12 atoms, 108 k-points, 7 steps) to 70 s (12 atoms, 216 k-points, spin-polarised, 11 steps) on 16 vCPUs, summing to 5.6 min.", "r²SCAN single point (12 atoms, 60 k-points, spin-polarised, light settings): 94 s on 4 vCPUs (Intel Xeon).", "r²SCAN single point with band energies, 2 runs (24 atoms, 120 k-points, spin-polarised): 22 s (bands at 25 k-points) and 77 s (bands at 124 k-points) on 16 vCPUs (Intel Xeon).", "Together these used 3.3 vCPU-hours."]}}